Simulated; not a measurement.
{"subject": "Segregation of Cu to the coincidence interface of Al(111) with Ti-terminated TiN(111)", "series": ["Guests at the coincidence interface of Al(111) with Ti-terminated TiN(111), in which the guest changes", "Cu at the interfaces of Al (fcc), in which the other material or the faces that meet changes"], "method": "Plane-wave PAW r²SCAN, at a cutoff of 510 eV, with no spin–orbit coupling, zero-point energy or entropy. The periodic cell has 161 sites and one guest for every 0.90 nm² of the interface, 10.2 Å from its images. Its size is fixed, and its second interface, whose atoms are held, is 13.9 Å away across the Al. The learned potential PET-MAD proposed forms at the interface from 24 starts. r²SCAN relaxed 7 of those forms, mostly the likeliest to be lowest. The perfect crystal, in a cell of 256 sites, was searched likewise. The starts had the guest both on sites and in holes, and an atom that it replaces goes to the perfect crystal. A guest beside a vacancy wasn't tried, and a large one may lie lower there. Nor was it tried on the sites of the TiN or inside that, where it may lie lower. Relaxations ran to 0.015 eV/Å, looser than the program's default, on 4 k-points with a Gaussian smearing of 0.25 eV. Each energy is a single point on 28 k-points, at a smearing of 0.15 eV, with a search for lower electronic states, extrapolated to no smearing. In those the program solves a few k-points and interpolates to the rest, which isn't its default, and the search's trials take a coarser mesh. The other cells' meshes are about as dense. The other methods are such single points on r²SCAN's lowest structures, scaled to their own volume of Al: PBEsol (480 eV, lengths × 1.0048) and RPBE (480 eV, lengths × 1.0177). Neighbours are an element's atoms up to 1.25 times as far as its nearest. A Bader charge is left out where the program warned that the basins are ill-defined. A segregation energy is a form's energy less that of the guest's lowest form in the perfect crystal, so a negative one means that the interface binds it. Whether the guest would dissolve or precipitate isn't tested.", "known_errors": "In our tests on 6 cases at interfaces, twice the area moved the lowest segregation energy by 0.04 eV on average (8% of the mean size, and at most 0.11 eV), and the change in the work of separation by 0.07 eV on average (8% of the mean size, and at most 0.18 eV). Harder searches on other potentials found a form over 0.05 eV lower, in the bulk or at the interface, in none of 20 random cases, and on the faces in 4 of 20. None of those tests had a compound wire or SiO2. ", "lab_check": "Too few measurements could be compared to pass or fail our segregation energies at interfaces. Against the only one, a loosely measured enthalpy at Al's interface with Al₂O₃, r²SCAN bound the guest too weakly, by 57% of the measured size.", "clean_interface": {"method": "r²SCAN", "surface_cells_of_wire_and_partner": [13, 12], "angle_between_their_shortest_lattice_vectors_deg": 16.1, "wire_strain_percent": 0, "partner_principal_strains_percent": [-1.7, -1.7], "wire_thickness_A": 13.9, "partner_thickness_A": 9.6, "wire_atoms_in_a_full_layer": 13, "wire_atoms_added_at_the_interface": -1, "wires_outer_layers": [{"atoms": 12, "spacing_from_the_partners_first_layer_A": 2.22}], "pairs_across_the_interface": {"Al-N": {"shortest_A": 3.73}, "Al-Ti": {"shortest_A": 2.75, "within_3.37_A": {"pairs_per_nm2": 40.1, "mean_A": 2.79}}}, "parted_face": "The faces keep the interface's own arrangement or number of atoms, so they aren't both perfect.", "work_of_adhesion_against_a_perfect_face_J_m2": 3.71, "work_of_parting_one_layer_within_the_wire_J_m2": 1.79, "found_by": "learned potentials' searches over translations and the number of the wire's atoms, with the lowest forms relaxed in r²SCAN. The orientation and termination were chosen, and the interface was kept sharp."}, "in_the_perfect_crystal": [{"form": "in place of Al", "r²SCAN": {"site_without_the_guest": {"neighbours": "12 Al at a mean 2.82 Å", "Voronoi_volume_A3": 15.9}, "guest_to_neighbours_A": {"Al": [2.78, 2.78, 2.78, 2.78, 2.78, 2.78, 2.78, 2.78, 2.78, 2.78, 2.78, 2.78]}, "guest_Voronoi_volume_A3": 15.2, "largest_move_of_the_host_A": 0.04, "guest_Bader_charge_e": -0.78, "guest_Hirshfeld_moment_muB": 0.0}, "PBEsol": {"guest_Hirshfeld_moment_muB": 0.0}, "RPBE": {"guest_Hirshfeld_moment_muB": 0.0}}, {"form": "interstitial", "r²SCAN": {"nearest_site_of_the_clean_cell_A": 1.99, "guest_to_neighbours_A": {"Al": [2.3, 2.3, 2.3, 2.3, 2.3, 2.3]}, "guest_Voronoi_volume_A3": 12.1, "largest_move_of_the_host_A": 0.31, "guest_Bader_charge_e": -3.14, "guest_Hirshfeld_moment_muB": 0.0, "above_the_lowest_eV": 1.73}}], "at_the_interface": [{"form": "in place of Al, 3.6 Å from the plane", "such_places_per_nm2": 3.34, "r²SCAN": {"site_without_the_guest": {"neighbours": "10 Al at a mean 2.79 Å", "Voronoi_volume_A3": 16.5}, "guest_to_neighbours_A": {"Al": [2.59, 2.59, 2.59, 2.62, 2.69, 2.71, 2.71, 2.77, 2.83, 2.85]}, "guest_Voronoi_volume_A3": 15.0, "largest_move_of_the_host_A": 0.17, "guest_Hirshfeld_moment_muB": 0.0, "segregation_energy_eV": -0.18}, "PBEsol": {"guest_Hirshfeld_moment_muB": 0.0}, "RPBE": {"guest_Hirshfeld_moment_muB": 0.0}}, {"form": "in place of Al, 3.5 Å from the plane", "such_places_per_nm2": 3.34, "r²SCAN": {"site_without_the_guest": {"neighbours": "11 Al at a mean 2.83 Å", "Voronoi_volume_A3": 16.5}, "guest_off_that_site_A": 0.32, "guest_to_neighbours_A": {"Al": [2.61, 2.63, 2.66, 2.66, 2.68, 2.69, 2.75, 2.76, 2.83, 2.87]}, "guest_Voronoi_volume_A3": 15.4, "largest_move_of_the_host_A": 0.2, "guest_Hirshfeld_moment_muB": 0.0, "segregation_energy_eV": -0.06}}, {"form": "in place of Al, 3.5 Å from the plane", "such_places_per_nm2": 3.34, "r²SCAN": {"site_without_the_guest": {"neighbours": "11 Al at a mean 2.82 Å", "Voronoi_volume_A3": 16.5}, "guest_to_neighbours_A": {"Al": [2.66, 2.67, 2.68, 2.71, 2.73, 2.74, 2.75, 2.78, 2.87, 2.91, 2.95]}, "guest_Voronoi_volume_A3": 15.6, "largest_move_of_the_host_A": 0.14, "guest_Hirshfeld_moment_muB": 0.0, "segregation_energy_eV": -0.03}}, {"form": "in place of Al, 3.5 Å from the plane", "such_places_per_nm2": 3.34, "r²SCAN": {"site_without_the_guest": {"neighbours": "12 Al at a mean 2.86 Å", "Voronoi_volume_A3": 16.5}, "guest_to_neighbours_A": {"Al": [2.63, 2.68, 2.75, 2.81, 2.82, 2.82, 2.83, 2.84, 2.85, 2.86, 2.92, 2.99]}, "guest_Voronoi_volume_A3": 15.7, "largest_move_of_the_host_A": 0.13, "guest_Hirshfeld_moment_muB": 0.0, "segregation_energy_eV": -0.02}}, {"form": "in place of Al, 3.5 Å from the plane (the tightest site)", "such_places_per_nm2": 1.11, "r²SCAN": {"site_without_the_guest": {"neighbours": "12 Al at a mean 2.85 Å", "Voronoi_volume_A3": 16.3}, "guest_to_neighbours_A": {"Al": [2.72, 2.72, 2.72, 2.82, 2.82, 2.82, 2.82, 2.82, 2.83, 2.85, 2.86, 2.87]}, "guest_Voronoi_volume_A3": 15.6, "largest_move_of_the_host_A": 0.09, "guest_Hirshfeld_moment_muB": 0.0, "segregation_energy_eV": 0.06}}, {"form": "in place of Al, 1.1 Å from the plane", "such_places_per_nm2": 3.34, "r²SCAN": {"site_without_the_guest": {"neighbours": "9 Al at a mean 2.92 Å and 3 Ti at a mean 2.81 Å", "Voronoi_volume_A3": 17.0}, "guest_to_neighbours_A": {"Al": [2.61, 2.76, 2.77, 2.79, 2.81, 2.92, 2.92, 3.04, 3.05], "Ti": [2.81, 2.88, 2.91]}, "guest_Voronoi_volume_A3": 16.3, "largest_move_of_the_host_A": 0.13, "guest_Hirshfeld_moment_muB": 0.0, "segregation_energy_eV": 0.47}}, {"form": "in place of Al, 1.1 Å from the plane (the roomiest site)", "such_places_per_nm2": 3.34, "r²SCAN": {"site_without_the_guest": {"neighbours": "7 Al at a mean 2.89 Å and 3 Ti at a mean 2.78 Å", "Voronoi_volume_A3": 17.5}, "guest_to_neighbours_A": {"Al": [2.51, 2.77, 2.82, 2.83, 2.86, 2.87, 2.94], "Ti": [2.72, 2.75, 2.8]}, "guest_Voronoi_volume_A3": 16.3, "largest_move_of_the_host_A": 0.17, "guest_Hirshfeld_moment_muB": 0.0, "segregation_energy_eV": 0.52}}], "lowest_form": {"segregation_energy_eV": {"r²SCAN": -0.18, "PBEsol": -0.16, "RPBE": -0.13}, "agreement": "The methods agree on the sign. In r²SCAN, PBEsol and RPBE the interface binds the guest. They span 0.05 eV, or 28% of the largest."}, "cohesion": {"method": "The cell is parted between its two materials by 13 Å of vacuum, with a dipole correction, and relaxed. The change in the work of separation is the guest's energy on the faces less that in its lowest form at the interface (Rice and Wang's measure), so a positive one strengthens it and a negative one embrittles it. This is ideal brittle parting, with no plasticity, and it matters only as far as the guest gathers there. r²SCAN relaxed 11 of the potential's forms on the faces. Some places that would also draw an added Al atom out of the perfect crystal aren't counted for an added guest. The two materials stay joined at the cell's second interface.", "lab_check": "This sort missed its lab check, of the sign of a guest's effect on adhesion. With the guest in the lowest form that counted on either face, r²SCAN (in some cases r²SCAN+rVV10) had the right sign in 12 of 13 cases where it lowers a measured adhesion, and in 6 of 11 where it raises one (3 of 11 before we found values on oxides' faces unsound, and stopped counting them). With the guest kept on the wire's face those were 9 of 13 and 9 of 11. Most of the measurements are loose, and a bare face can be far more reactive than a real one.", "doubts": ["Some of these results are doubtful; see the notes after them."], "with_the_guest_on_the_face_of_the_wire": {"form": "in place of Al, 2.4 Å beneath the outermost plane of the face of Al", "r²SCAN": {"site_without_the_guest": {"neighbours": "12 Al at a mean 2.83 Å", "Voronoi_volume_A3": 16.0}, "guest_to_neighbours_A": {"Al": [2.71, 2.73, 2.75, 2.75, 2.76, 2.77, 2.8, 2.8, 2.82, 2.83, 2.83, 2.84]}, "guest_Voronoi_volume_A3": 15.2, "largest_move_of_the_host_A": 0.1, "guest_Bader_charge_e": -0.82, "guest_Hirshfeld_moment_muB": 0.0, "change_in_work_function_eV": -0.02, "segregation_energy_eV": -0.05}, "PBEsol": {"guest_Hirshfeld_moment_muB": 0.0}, "RPBE": {"guest_Hirshfeld_moment_muB": 0.0}, "change_in_work_of_separation_eV_per_guest": {"r²SCAN": 0.13, "PBEsol": 0.11, "RPBE": 0.08}, "at_this_coverage": {"r²SCAN": {"J_m2": 0.02, "percent_of_the_clean_work": 0.6}}, "agreement": "The methods agree on the sign. In r²SCAN, PBEsol and RPBE it raises the work of this parting, which may not be the easiest. They span 0.05 eV, or 38% of the largest."}, "with_the_guest_on_the_face_of_the_other_material": {"form": "added, 1.9 Å beyond the outermost plane of the face of TiN", "r²SCAN": {"guest_to_neighbours_A": {"Ti": [2.55, 2.55, 2.55], "N": [3.47, 3.48, 3.48]}, "largest_move_of_the_host_A": 0.07, "guest_Bader_charge_e": -0.74, "guest_Hirshfeld_moment_muB": 0.07, "change_in_work_function_eV": -0.27, "segregation_energy_eV": 0.38}, "PBEsol": {"guest_Hirshfeld_moment_muB": 0.1}, "RPBE": {"guest_Hirshfeld_moment_muB": 0.1}, "change_in_work_of_separation_eV_per_guest": {"r²SCAN": 0.56, "PBEsol": 0.49, "RPBE": 0.22}, "at_this_coverage": {"r²SCAN": {"J_m2": 0.1, "percent_of_the_clean_work": 2.4}}, "agreement": "The methods agree on the sign. In r²SCAN, PBEsol and RPBE it raises the work of this parting, which may not be the easiest. They span 0.34 eV, or 61% of the largest."}, "notes_on_the_results": {"doubts": ["Relaxed again without the guest, the host of the form on the Al ends in another form, 1.63 eV below the clean parted cell in r²SCAN. The guest's energies there count from that host. If it takes that form only once the guest has gone, they're too high by as much.", "A form on the faces that relaxed about 0.3 eV lower isn't counted, since in it the host slid or rebuilt.", "In r²SCAN, PBEsol and RPBE, on the faces, the cell without the guest is magnetic, and the guest can change its moments.", "The clean Al parts more easily within itself, so this isn't where the joint would break, and its own atoms may also gain by staying on the other face.", "So its faces are metastable, and the value of a guest that disturbs them is unsure by up to about 1.6 eV."]}}, "structure": {"about": "The lowest form at the interface, relaxed in r²SCAN, in Å, from the guest outwards. The interface is normal to z.", "cell": [[9.887, 2.446, 0.0], [-7.062, 7.339, 0.0], [0.0, 0.0, 23.501]], "atoms": "Cu 0.00 0.00 0.00; Al 0.08 -1.62 -2.01; Al -0.35 0.02 2.57; Al -1.35 0.81 -2.06; Al 1.47 0.81 -2.02; Al -2.68 -0.05 0.26; Al -1.27 -2.37 0.31; Al -1.34 2.34 0.21; Al 1.49 -2.31 0.34; Al 1.40 2.45 0.20; Al 2.83 0.09 0.27; Al 2.48 -0.85 2.71; Al -2.77 -1.63 -2.04; Al 1.85 1.98 2.73; Al 0.07 3.30 -2.05; Al 2.91 -1.63 -2.01; Al 0.31 -2.89 2.69; Al -0.96 2.92 2.73; Al -2.50 -2.00 2.69; Al -3.12 0.89 2.70; Al -1.32 -0.83 -4.33; Al 0.09 1.64 -4.30; Al 1.51 -0.82 -4.31; Al -1.34 -4.04 -1.99; Al -4.18 0.82 -1.99; Al -2.76 3.27 -2.00; Al 1.49 -4.06 -1.95; Al 2.89 3.29 -2.00; Al -4.17 2.40 0.35; Al 4.30 0.82 -2.02; Al 4.27 -2.44 0.30; Ti 1.32 0.40 4.90; Ti -0.80 -1.63 4.90; Ti -1.49 1.23 4.90; Al -2.75 1.64 -4.32; Al 0.10 -3.27 -4.32; Al 2.93 1.65 -4.33; Al 4.64 1.18 2.69; Al 3.24 -3.60 2.69; Al -5.61 0.02 0.31; Al 5.72 0.03 0.32; Ti 2.02 -2.45 4.91; Ti 0.63 3.26 4.93; Al -4.14 -0.80 -4.35; Al -2.73 -3.26 -4.35; Al -1.34 4.09 -4.34; Al 1.51 4.10 -4.32; Al 2.91 -3.26 -4.32; Ti -3.62 -0.81 4.92; Al 4.33 -0.81 -4.35; Al 5.37 -1.60 2.67; N 0.85 -1.23 6.07; Al 5.72 -1.61 -2.02; N 0.15 1.63 6.08; N -1.97 -0.40 6.07; Ti 4.14 -0.41 4.92; Ti 3.45 2.45 4.92; Al 0.17 -0.01 -6.58; Ti -0.08 -4.49 4.91; Al -5.91 1.58 2.68; N 2.97 0.81 6.07; Ti -4.32 2.05 4.91; N -1.26 -3.26 6.07; N -2.67 2.45 6.08; Al -1.33 2.40 -6.59; Al -2.70 -0.02 -6.64; Al 1.50 2.49 -6.59; Al -1.26 -2.45 -6.66; Al -5.55 1.65 -4.32; Al 1.55 -2.46 -6.64; Al 2.94 0.02 -6.64; Ti -0.33 0.00 7.29; N 3.67 -2.04 6.08; N 2.27 3.67 6.09; Al 7.06 -2.45 0.29; Al -7.04 2.51 0.36; N 1.56 -4.08 6.08; Ti 4.86 -3.26 4.92; Ti 2.50 -0.82 7.29; N -4.79 0.41 6.08; Ti 1.79 2.03 7.29; Ti 0.38 -2.85 7.29; Ti -1.03 2.85 7.29; Ti -2.44 -2.04 7.29; Ti -3.15 0.82 7.29; Al -4.15 2.43 -6.65; Al 4.33 -2.48 -6.66; N 5.80 0.00 6.07; Ti 6.98 -1.22 4.92; N 1.32 0.40 8.56; Al -5.56 0.03 -6.66; Ti 4.62 1.22 7.29; N -0.80 -1.63 8.56; Ti 3.21 -3.67 7.29; N -1.50 1.23 8.56; Al 5.76 0.00 -6.65; Al -1.11 0.56 -8.85; Al 8.19 -2.49 2.71; Al 1.69 1.07 -8.85; N 2.02 -2.45 8.56; Al 0.50 -1.54 -9.00; Ti 5.33 -1.63 7.29; N 0.62 3.26 8.56; N -3.62 -0.81 8.55; N 6.51 -2.85 6.08; Al -0.15 3.24 -8.85; N 4.14 -0.41 8.55; Al -2.66 -1.68 -8.98; N 3.44 2.44 8.56; Ti -5.97 1.63 7.30; N -0.09 -4.49 8.57; Al 3.14 -1.64 -9.00; N -4.32 2.04 8.56; Al -2.77 2.90 -9.00; Al -1.36 -3.93 -9.00; Al -6.96 2.47 -6.65; Ti 0.84 -1.23 9.83; Al -4.19 0.66 -9.00; Ti 0.14 1.63 9.84; Al 1.55 -4.08 -9.03; Al 2.70 3.51 -9.00; Ti -1.98 -0.40 9.83; Al 4.41 0.85 -8.98; Al 7.16 -2.45 -6.64; Ti 2.96 0.80 9.83; N 4.86 -3.26 8.56; Ti -1.27 -3.27 9.83; Ti -2.68 2.45 9.83; Ti 3.67 -2.04 9.83; Ti 2.27 3.65 9.83; Ti 1.56 -4.08 9.83; Al 5.74 -1.63 -8.98; Ti -4.80 0.41 9.83; N -0.37 0.00 11.07; N 6.98 -1.23 8.55; Ti 8.15 -2.45 7.30; N 2.49 -0.84 11.05; Ti 1.28 0.32 -11.31; N 1.80 1.99 11.07; Ti 5.79 -0.01 9.82; N 0.35 -2.86 11.05; Ti -0.86 -1.63 -11.27; N -2.47 -2.03 11.02; N -1.01 2.88 11.07; Ti -1.55 1.29 -11.31; N -3.17 0.82 11.05; Ti 1.99 -2.47 -11.29; Ti 0.70 3.26 -11.31; Ti -3.67 -0.81 -11.31; N 4.61 1.19 11.02; Ti 3.47 2.38 -11.27; Ti 4.16 -0.46 -11.31; N 3.22 -3.66 11.05; Ti 6.51 -2.86 9.84; Ti -0.06 -4.51 -11.29; Ti -4.33 2.07 -11.29; N 5.34 -1.63 11.02; N -5.97 1.60 11.05; Ti 4.89 -3.22 -11.27; Ti 7.00 -1.19 -11.31; N 8.16 -2.45 11.05"}, "run_times": ["relaxations with the learned potential PET-MAD, which propose the guest's sites, 3 runs (161 to 256 atoms): 190 to 482 s each on 16 vCPUs (AMD EPYC).", "r²SCAN relaxation, 12 runs (161 to 257 atoms): 116 to 587 s each on 8 vCPUs (AMD EPYC, Intel Xeon).", "r²SCAN single point, with a search for lower electronic states, in the DFT code, 3 runs (256 to 257 atoms): 191 to 385 s each on 32 vCPUs (AMD EPYC, Intel Xeon).", "PBEsol stresses of the perfect crystal, for its lattice, in the DFT code (1 atoms): 4 s on 16 vCPUs (AMD EPYC).", "PBEsol single point, with a search for lower electronic states, in the DFT code, 6 runs (161 to 256 atoms): 20 to 79 s each on one H100.", "RPBE stresses of the perfect crystal, for its lattice, in the DFT code (1 atoms): 4 s on 16 vCPUs (AMD EPYC).", "RPBE single point, with a search for lower electronic states, in the DFT code, 6 runs (161 to 256 atoms): 18 to 64 s each on one H100.", "r²SCAN single point, with a search for lower electronic states, in the DFT code, 2 runs (161 atoms): 36 to 109 s each on one H200.", "r²SCAN single point, with a search for lower electronic states, in the DFT code, 7 runs (161 atoms): 513 to 964 s each on 16 vCPUs (AMD EPYC, Intel Xeon).", "PBEsol single point, with a search for lower electronic states, in the DFT code, 2 runs (161 atoms): 537 to 1,161 s each on 16 vCPUs (Intel Xeon).", "RPBE single point, with a search for lower electronic states, in the DFT code, 2 runs (161 atoms): 276 to 506 s each on 16 vCPUs (Intel Xeon).", "r²SCAN relaxation, in which at least one calculation stopped for want of memory: 230 s on 8 vCPUs (AMD EPYC).", "r²SCAN relaxation (161 atoms): 27 s on one H200.", "r²SCAN relaxation, 6 runs (161 to 162 atoms): 580 to 1,755 s each on 16 vCPUs (Intel Xeon).", "r²SCAN relaxation, 14 runs (161 to 162 atoms): 17 to 43 s each on one H100.", "r²SCAN single point, with a search for lower electronic states, in the DFT code, 5 runs (161 to 162 atoms): 109 to 142 s each on one H100."]}